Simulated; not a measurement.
{"material": "amorphous SiO₂/largely crystalline HfO₂ with an oxide layer of 50% Ac and 50% Ge", "family": "dipole layers between amorphous silica and largely crystalline hafnia", "design": {"dopant": "Ge", "codopant": "Ac", "share": 50}, "added_cations_1e14_per_cm2": {"Ac": 3.63, "Ge": 3.63}, "method": "Learned potentials made this structure. NEP89 quenched the two films, and PET-MAD relaxed them, and then, with every mass set to 25 u, melted the middle of the stack at 5000 K, held it at 3200 K for 4.5 ps, cooled it to 1400 K in 9 ps and then to 100 K, and relaxed it. r²SCAN at 500 eV (PAW, Γ point, dipole correction) then relaxed it for up to 12 steps, towards 0.12 eV/Å. Atoms tagged 0 stayed where the potentials put them, and those tagged 2 moved as one body. The undoped stacks' and crystalline oxides' values were calculated beforehand in the DFT code, with the same PAW files. A threshold shift is the vacuum step of a blank, which is the same stack with a layer of HfO₂, less this stack's.", "check_against_measurements": "This method missed its check: for six elements, differences between mean shifts were 0.32 V off, where 0.25 was allowed and predicting no change gives 0.44. That supports a large change's direction, and not its size. The other quantities are unchecked. No measured shift was compared for Ac. No measured shift was compared for Ge.", "limits": "There is no silicon channel, gate metal or fixed charge, and the layer was put at the interface by hand. The potentials have no explicit long-range electrostatics. PET-MAD's energies favour large dipoles more than r²SCAN's do, so it probably exaggerates differences between layers. The slab's free faces can set its gap. The melt's height is fixed by an assumed volume for each oxide, which the added thickness mostly repeats.", "note": "This is one small glass. Its step scatters from glass to glass by 0.6 to 1.2 V, depending on the layer, so only the mean of many is a prediction. A state's shares are as the DFT code divides it among the atoms, and another division would give other shares.", "zero_of_the_shifts": "The blank only adds HfO₂ to HfO₂, which should shift nothing, yet its vacuum step lies 0.26 ± 0.05 V from that of the stack with no layer, for an unknown cause. So the zero of these shifts is unsure by about that much, and those from the blank were mostly more negative than the measured ones.", "threshold_shift_of_all_cells_V": {"mean": -0.442, "standard_error": 0.082, "cells": 124, "mean_from_the_stack_with_no_layer": -0.177}, "r2SCAN": {"vacuum_step_hafnia_less_silica_eV": -0.409, "slab_gap_eV": 3.985, "highest_filled_state_shares": {"Si": 0.0, "O": 0.95, "Hf": 0.05, "Ge": 0.0, "Ac": 0.0}, "lowest_empty_state_shares": {"Si": 0.04, "O": 0.63, "Hf": 0.16, "Ge": 0.11, "Ac": 0.05}, "threshold_shift_V": -1.369, "largest_force_left_eV_per_angstrom": 0.059, "dopants": {"Ac": {"effective_coordination_number": 6.22, "oxygen_bond_angstrom": 2.549, "share_of_its_oxygens_on_Si": 0.19, "share_of_its_oxygens_on_Hf": 0.88}, "Ge": {"effective_coordination_number": 4.13, "oxygen_bond_angstrom": 1.768, "share_of_its_oxygens_on_Si": 0.12, "share_of_its_oxygens_on_Hf": 0.75}}, "Si_O_Si_bridges": 44, "oxygens_on_one_Si": 8, "O_O_bonds": 0}, "structure_from_the_learned_potentials": {"cell_angstrom": [10.5, 10.5, 30.0], "elements": "Si O O Si O O O O O O O O O O Si O O O O Si O Si O Si O O O Si O O Si O Si Si O O O O O Si O O Si Si Si Si Si O O O O O O Si Si O O O Si Si Si Si O O O O O O Si Si O O O O O Hf O O Hf Hf O O O Hf Hf O Hf O Hf O O Hf O O O O O O O O O O Hf Hf O Hf O Hf Hf Hf O O Hf O O O O O O O O Hf O O O O O O Hf O O Hf O Hf Hf O Hf O Hf Hf Hf O O O O O O Ge Ac O O O Ac O Ge Ge O O Ge Ac O Ac O O O O", "tags": "0110000011001011011111110101001001100110111010111110011011000011000001101222211212122212221112222212212111211111211122111211212112221111222121221111111111111111111111", "positions_angstrom": [[5.218, 5.362, 8.248], [2.467, 3.753, 10.627], [8.05, 3.862, 9.502], [4.324, 3.213, 6.359], [1.137, 1.319, 6.175], [6.629, 0.207, 6.378], [0.399, 10.289, 8.329], [4.559, 6.758, 7.689], [5.811, 4.338, 12.098], [2.882, 0.684, 13.411], [2.836, 3.386, 5.718], [2.194, 7.564, 6.905], [0.804, 8.038, 10.185], [7.838, 1.337, 8.495], [1.41, 2.969, 9.642], [9.433, 6.077, 10.285], [4.456, 1.588, 6.488], [9.027, 9.19, 10.015], [5.88, 7.027, 12.086], [2.348, 4.758, 11.922], [5.356, 5.55, 9.845], [4.448, 9.799, 9.669], [2.298, 3.93, 13.351], [6.135, 2.758, 12.102], [0.028, 6.51, 5.757], [8.955, 1.764, 10.81], [10.154, 7.907, 7.91], [0.09, 6.87, 11.112], [5.563, 3.87, 5.483], [4.366, 4.037, 7.782], [10.312, 1.325, 11.515], [4.326, 9.26, 6.537], [7.028, 4.199, 6.185], [9.363, 4.786, 9.319], [9.752, 7.731, 12.232], [3.38, 8.829, 8.901], [7.637, 2.713, 6.393], [5.619, 8.908, 10.354], [4.924, 1.836, 12.64], [1.472, 2.885, 6.454], [3.644, 5.725, 11.915], [7.539, 9.142, 12.217], [6.015, 8.643, 11.898], [0.607, 7.782, 6.587], [5.032, 8.192, 16.714], [0.201, 0.11, 6.708], [9.054, 9.108, 11.657], [7.365, 2.576, 13.148], [10.066, 10.308, 12.065], [6.355, 4.316, 15.259], [3.749, 0.202, 10.834], [1.792, 2.91, 8.045], [9.182, 0.542, 6.396], [5.196, 5.683, 11.453], [7.833, 2.28, 9.795], [9.522, 5.233, 7.806], [6.443, 2.198, 10.616], [1.032, 1.575, 10.438], [10.381, 8.952, 9.142], [7.81, 1.194, 6.893], [5.103, 0.162, 6.93], [3.623, 8.076, 7.476], [0.09, 3.859, 9.747], [0.116, 2.128, 12.884], [5.194, 0.178, 8.537], [0.514, 9.245, 5.873], [6.644, 5.122, 7.48], [0.252, 3.848, 5.981], [9.777, 5.136, 6.219], [4.132, 0.427, 12.412], [4.653, 6.719, 16.135], [8.309, 4.967, 5.497], [0.255, 9.637, 20.781], [5.575, 8.429, 22.692], [5.576, 5.71, 22.508], [2.079, 6.964, 24.089], [2.078, 5.711, 22.508], [1.244, 2.881, 15.872], [6.956, 8.506, 19.488], [5.573, 1.709, 24.081], [3.823, 8.809, 17.685], [3.824, 0.416, 24.446], [6.391, 7.798, 17.581], [7.324, 9.546, 22.978], [0.326, 4.302, 22.995], [2.073, 3.184, 22.699], [5.752, 5.7, 20.417], [7.322, 2.856, 24.515], [9.072, 1.709, 24.084], [9.075, 3.187, 22.702], [9.362, 0.971, 17.952], [4.02, 3.567, 18.792], [7.246, 9.872, 20.914], [7.324, 8.11, 24.511], [2.069, 0.46, 22.494], [9.079, 5.715, 22.514], [9.072, 0.462, 22.495], [2.077, 8.431, 22.691], [5.423, 2.142, 18.533], [0.323, 2.855, 24.517], [5.574, 0.458, 22.494], [7.794, 6.887, 15.574], [3.825, 4.299, 22.988], [2.308, 1.136, 20.498], [2.377, 4.906, 18.518], [6.532, 5.71, 16.644], [3.827, 8.112, 24.51], [1.862, 5.604, 20.352], [0.718, 1.669, 17.619], [1.622, 2.121, 14.072], [7.482, 6.679, 19.963], [3.569, 9.974, 20.458], [5.576, 6.962, 24.09], [7.725, 1.83, 20.189], [1.054, 9.672, 17.915], [0.629, 4.175, 20.902], [7.322, 0.414, 24.45], [3.828, 5.667, 24.462], [3.861, 3.445, 16.768], [2.585, 1.662, 18.472], [0.432, 1.605, 19.868], [3.826, 9.547, 22.974], [3.85, 4.815, 20.7], [10.406, 3.526, 17.899], [7.326, 5.668, 24.468], [9.828, 9.256, 15.57], [9.076, 8.433, 22.7], [0.057, 6.544, 20.157], [9.204, 0.497, 20.115], [5.576, 3.183, 22.696], [0.333, 5.668, 24.471], [2.072, 1.709, 24.082], [1.448, 7.738, 15.657], [5.904, 1.096, 20.212], [9.715, 7.158, 15.741], [10.427, 5.254, 15.526], [0.327, 9.549, 22.976], [0.32, 0.414, 24.451], [9.078, 6.966, 24.096], [0.174, 8.262, 19.229], [7.325, 4.301, 22.993], [3.959, 2.181, 20.602], [3.823, 2.856, 24.511], [0.33, 8.112, 24.51], [5.027, 9.597, 12.796], [9.95, 7.221, 17.614], [8.884, 2.781, 15.454], [3.642, 8.55, 19.422], [4.317, 1.016, 16.639], [7.004, 4.286, 20.921], [8.807, 9.219, 18.982], [5.028, 7.697, 20.04], [7.824, 10.204, 16.62], [5.424, 9.432, 15.802], [9.549, 4.048, 16.468], [1.038, 9.358, 16.166], [1.095, 5.805, 11.794], [5.483, 5.053, 18.479], [7.208, 2.858, 14.863], [9.043, 4.612, 19.814], [6.489, 1.471, 15.617], [2.486, 5.23, 16.08], [6.033, 10.218, 18.678], [8.195, 4.779, 17.358], [2.214, 7.617, 19.62], [1.597, 0.494, 15.794]]}, "structure_after_r2SCAN": {"cell_angstrom": [10.5, 10.5, 30.0], "elements": "Si O O Si O O O O O O O O O O Si O O O O Si O Si O Si O O O Si O O Si O Si Si O O O O O Si O O Si Si Si Si Si O O O O O O Si Si O O O Si Si Si Si O O O O O O Si Si O O O O O Hf O O Hf Hf O O O Hf Hf O Hf O Hf O O Hf O O O O O O O O O O Hf Hf O Hf O Hf Hf Hf O O Hf O O O O O O O O Hf O O O O O O Hf O O Hf O Hf Hf O Hf O Hf Hf Hf O O O O O O Ge Ac O O O Ac O Ge Ge O O Ge Ac O Ac O O O O", "tags": "0110000011001011011111110101001001100110111010111110011011000011000001101222211212122212221112222212212111211111211122111211212112221111222121221111111111111111111111", "positions_angstrom": [[5.218, 5.362, 8.248], [2.501, 3.835, 10.527], [8.057, 3.874, 9.494], [4.324, 3.213, 6.359], [1.137, 1.319, 6.175], [6.629, 0.207, 6.378], [0.399, 10.289, 8.329], [4.559, 6.758, 7.689], [5.538, 4.289, 12.071], [2.861, 0.765, 13.213], [2.836, 3.386, 5.718], [2.194, 7.564, 6.905], [0.809, 8.053, 10.176], [7.838, 1.337, 8.495], [1.419, 3.0, 9.631], [9.414, 6.109, 10.276], [4.456, 1.588, 6.488], [9.025, 9.187, 10.002], [5.956, 6.991, 12.065], [2.397, 4.864, 11.8], [5.433, 5.555, 9.82], [4.475, 9.779, 9.66], [2.486, 4.037, 13.198], [6.138, 2.787, 12.082], [0.028, 6.51, 5.757], [8.979, 1.77, 10.771], [10.154, 7.907, 7.91], [0.077, 6.898, 11.103], [5.563, 3.87, 5.483], [4.366, 4.037, 7.782], [10.344, 1.362, 11.485], [4.326, 9.26, 6.537], [7.028, 4.199, 6.185], [9.363, 4.802, 9.327], [9.768, 7.779, 12.229], [3.38, 8.829, 8.901], [7.637, 2.713, 6.393], [5.634, 8.862, 10.325], [5.111, 1.704, 12.698], [1.472, 2.885, 6.454], [3.608, 5.937, 11.713], [7.531, 9.177, 12.188], [6.023, 8.613, 11.88], [0.607, 7.782, 6.587], [5.379, 8.583, 16.397], [0.201, 0.11, 6.708], [9.051, 9.149, 11.645], [7.468, 2.872, 12.982], [10.063, 10.35, 12.036], [6.668, 4.785, 14.997], [3.82, 0.231, 10.787], [1.792, 2.91, 8.045], [9.182, 0.542, 6.396], [5.183, 5.711, 11.411], [7.834, 2.293, 9.792], [9.522, 5.233, 7.806], [6.433, 2.235, 10.584], [1.06, 1.596, 10.395], [10.381, 8.952, 9.142], [7.81, 1.194, 6.893], [5.103, 0.162, 6.93], [3.623, 8.076, 7.476], [0.097, 3.888, 9.749], [0.202, 2.204, 12.804], [5.194, 0.178, 8.537], [0.514, 9.245, 5.873], [6.644, 5.122, 7.48], [0.252, 3.848, 5.981], [9.777, 5.136, 6.219], [4.173, 0.404, 12.375], [5.056, 7.121, 15.787], [8.309, 4.967, 5.497], [0.525, 9.995, 20.498], [5.906, 8.836, 22.385], [5.907, 6.118, 22.2], [2.41, 7.372, 23.782], [2.408, 6.118, 22.2], [1.23, 3.253, 15.63], [7.255, 8.926, 19.206], [5.904, 2.116, 23.774], [4.152, 9.165, 17.372], [4.154, 0.824, 24.138], [6.736, 8.23, 17.288], [7.655, 9.954, 22.671], [0.656, 4.709, 22.688], [2.404, 3.592, 22.392], [6.072, 6.111, 20.095], [7.653, 3.264, 24.208], [9.403, 2.117, 23.776], [9.406, 3.595, 22.395], [9.69, 1.307, 17.661], [4.348, 4.001, 18.472], [7.592, 10.297, 20.616], [7.655, 8.518, 24.204], [2.4, 0.868, 22.187], [9.41, 6.123, 22.206], [9.403, 0.87, 22.187], [2.408, 8.839, 22.384], [5.803, 2.635, 18.301], [0.654, 3.263, 24.209], [5.904, 0.866, 22.186], [8.194, 7.451, 15.268], [4.156, 4.706, 22.68], [2.668, 1.602, 20.238], [2.738, 5.367, 18.176], [7.011, 6.174, 16.366], [4.158, 8.52, 24.203], [2.192, 6.002, 20.02], [1.021, 2.045, 17.449], [1.741, 2.29, 13.949], [7.786, 7.09, 19.638], [3.864, 10.403, 20.145], [5.907, 7.37, 23.783], [8.092, 2.248, 19.9], [1.434, 10.048, 17.68], [0.991, 4.561, 20.593], [7.653, 0.822, 24.143], [4.159, 6.075, 24.155], [4.132, 3.78, 16.462], [2.933, 2.124, 18.243], [0.752, 1.965, 19.609], [4.157, 9.955, 22.667], [4.175, 5.221, 20.387], [10.718, 3.901, 17.692], [7.657, 6.075, 24.161], [10.292, 9.69, 15.214], [9.407, 8.841, 22.393], [0.378, 6.898, 19.794], [9.513, 0.86, 19.81], [5.906, 3.591, 22.389], [0.664, 6.076, 24.164], [2.403, 2.116, 23.775], [1.903, 8.172, 15.347], [6.255, 1.555, 19.932], [10.136, 7.568, 15.377], [10.88, 5.698, 15.199], [0.658, 9.957, 22.669], [0.651, 0.822, 24.144], [9.409, 7.374, 23.789], [0.479, 8.641, 18.939], [7.656, 4.709, 22.686], [4.325, 2.61, 20.364], [4.154, 3.264, 24.204], [0.661, 8.52, 24.202], [4.966, 9.507, 12.744], [10.338, 7.707, 17.243], [9.212, 3.273, 15.061], [3.951, 8.973, 19.119], [4.71, 1.362, 16.48], [7.291, 4.688, 20.625], [9.104, 9.584, 18.673], [5.327, 8.116, 19.756], [8.187, 10.473, 16.252], [5.778, 9.821, 15.484], [10.102, 4.379, 16.103], [1.443, 9.747, 15.933], [1.079, 5.828, 11.76], [5.84, 5.481, 18.142], [7.502, 3.295, 14.697], [9.349, 4.963, 19.492], [6.878, 1.902, 15.51], [2.931, 5.671, 15.726], [6.292, 10.643, 18.42], [8.684, 5.24, 16.919], [2.532, 8.034, 19.363], [1.993, 0.928, 15.655]]}, "run_times": ["melt and quench of 2 cells with the learned potential PET-MAD, 64 runs (166 atoms): 2,563 to 6,130 s each on 4 vCPUs (AMD EPYC, Intel Xeon).", "r²SCAN relaxation, 128 runs (166 atoms): 280 to 3,673 s each on 16 vCPUs (AMD EPYC, Intel Xeon).", "HSE06 single point, 4 runs (166 atoms): 729 to 1,142 s each on 16 vCPUs (AMD EPYC)."]}